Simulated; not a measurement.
{"formula": "C14H16N8O4Pt", "space_group": "P-1", "property": "effective masses", "method": {"name": "r²SCAN+rVV10 without spin–orbit coupling or phonons, as the bare bands' conductivity masses, averaged over each edge's carriers at 300 K", "program": "The DFT code and BoltzTraP2 26.3.1"}, "notes": ["A carrier's mass is the harmonic mean over directions.", "The distance to the next band is the least at one k-point, among the states within 0.1 eV of the edge.", "A density-of-states mass gives the effective density of states at 300 K, and can lie under the conductivity mass where a band isn't parabolic.", "Spin–orbit coupling on its heavy atoms can change the masses markedly.", "Values are capped at 50 mₑ. A heavier mass is only rough, and the interpolation's noise can make it far too light.", "Coordinates of k are in the reciprocal axes of the conventional cell.", "The remaining notes are on the crystal's structure and ground state.", "r²SCAN makes azides too stable beside N₂. So an azide can seem stable though the real one would release energy by giving off N₂.", "In a crystal of molecules, the gap in r²SCAN+rVV10 was typically 35 to 45% narrower than by G₀W₀ in our tests."], "structure": {"cell": {"a": 6.967, "b": 7.983, "c": 8.517, "alpha": 91.41, "beta": 112.32, "gamma": 101.31}, "sites": [["Pt", "1a", 0, 0, 0], ["C", "2i", 0.0172, 0.7001, 0.1918], ["C", "2i", 0.0507, 0.4337, 0.7281], ["C", "2i", 0.2587, 0.4664, 0.7397], ["C", "2i", 0.3183, 0.2161, 0.3102], ["C", "2i", 0.3179, 0.2356, 0.912], ["C", "2i", 0.3948, 0.367, 0.8348], ["C", "2i", 0.475, 0.2191, 0.4907], ["O", "2i", 0.2419, 0.0587, 0.232], ["O", "2i", 0.2709, 0.346, 0.2477], ["N", "2i", 0.1144, 0.2025, 0.896], ["N", "2i", 0.1349, 0.8426, 0.6447], ["N", "2i", 0.1549, 0.8543, 0.7849], ["N", "2i", 0.1852, 0.8616, 0.9348], ["H", "2i", 0.0597, 0.4893, 0.3399], ["H", "2i", 0.1772, 0.7327, 0.1964], ["H", "2i", 0.3159, 0.5694, 0.6772], ["H", "2i", 0.3956, 0.1422, 0.5621], ["H", "2i", 0.4166, 0.1537, 0.9869], ["H", "2i", 0.3953, 0.8387, 0.5085], ["H", "2i", 0.4401, 0.6074, 0.149], ["H", "2i", 0.4633, 0.6488, 0.4492]], "relaxed_in": "r²SCAN+rVV10", "starting_structure": "a measured one from the Crystallography Open Database"}, "values": {"electron_mass_mₑ": 7.0, "electron_masses_by_direction_mₑ": {"at 5° from c": 2.6, "at 18° from the normal to the bc plane": 30, "at 5° from the normal to the ac plane": "over 50"}, "electron_density_of_states_mass_mₑ": 8.5, "effective_density_of_conduction_states_at_300_K_per_cm3": 6.3e+20, "conduction_bottom_at": "zone-boundary point k = (0.5, 0, 0)", "distance_to_the_next_conduction_band_eV": 0.49, "hole_mass_mₑ": "over 50", "hole_masses_by_direction_mₑ": {"at 11° from [1−1−1]": 41, "at 16° from the normal to the bc plane": "over 50", "at 12° from [01−1]": "over 50"}, "hole_density_of_states_mass_mₑ": 20, "effective_density_of_valence_states_at_300_K_per_cm3": 2.2e+21, "valence_top_at": "zone-boundary point k = (0.5, 0, 0)", "distance_to_the_next_valence_band_eV": 0.37}, "ground_state": {"method": "r²SCAN+rVV10", "program": "dft", "energy_above_hull_meV_per_atom": 305, "magnetic_order": "none"}, "notes_on_the_results": {"notes": ["Electrons, whose edge lies at the zone-boundary point k = (0.5, 0, 0): 2.57 mₑ at 5° from c, 29.7 at 18° from the normal to the bc plane and 140 at 5° from the normal to the ac plane, with a harmonic mean of 6.97. Their density-of-states mass, with all bands and valleys, is 8.54 mₑ. At the edge's own wavevector, the next band lies 0.78 eV higher. Among the states within 0.1 eV of the edge, that vertical distance falls to about 0.49 eV.", "Holes, whose edge lies at the zone-boundary point k = (0.5, 0, 0): 41.4 mₑ at 11° from [1−1−1], 140 at 16° from the normal to the bc plane and 210 at 12° from [01−1], with a harmonic mean of 84. Their density-of-states mass, with all bands and valleys, is 20.0 mₑ. At the edge's own wavevector, the next band lies 0.41 eV lower. Among the states within 0.1 eV of the edge, that vertical distance falls to about 0.37 eV."], "on_the_method": {"known_error": "We have no test on crystals of molecules or on bands as narrow as its electrons' and holes', whose masses depend strongly on the functional, and whose real carriers often hop as small polarons."}}, "run_times": {"this_property": ["r²SCAN+rVV10 single point with band energies, 5 runs (43 atoms, 24 k-points): from 4 s (bands at 1 k-point) to 66 s (bands at 308 k-points) on 16 vCPUs, summing to 1.9 min.", "BoltzTraP2, band interpolation and Boltzmann transport (43 atoms, 3 bands, 343 irreducible k-points): 2 s on 4 vCPUs (AMD EPYC).", "Together these used 31 vCPU-minutes."]}}